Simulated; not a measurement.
{"formula": "LaRh4Bi12", "space_group": "Im-3", "property": "Bader charges", "method": {"name": "r²SCAN+rVV10, with Bader's analysis of the density", "program": "our DFT code", "known_error": "In our tests on over 100 crystals, our DFT code's and VASP's mean charges of an element differed by 0.01 e in the median, and by about 0.3 e at most, in perchlorates, where our DFT code's match a calculation with all the electrons."}, "notes": ["A Bader charge is not an oxidation state: in a salt it's usually smaller, and in an alloy it also counts how the atoms share the space.", "Our own script averages the atoms' charges, and gives any maximum of the density on a bond between two like atoms of a non-metal or metalloid to those atoms.", "Electrons between the atoms, as in an electride, count as an atom's unless the density has a maximum there.", "The values leave out spin–orbit coupling."], "caution": "The crystal's structure or ground state is in some doubt; see the notes after the results.", "structure": {"cell": {"a": 9.736}, "sites": [["La", "2a", 0, 0, 0], ["Rh", "8c", 0.25, 0.25, 0.25], ["Bi", "24g", 0, 0.1591, 0.3344]], "relaxed_in": "r²SCAN+rVV10", "starting_structure": "a calculated one from the Alexandria database"}, "values": {"mean_charges_e": {"La": 1.45, "Rh": -0.6, "Bi": 0.08}, "mean_basin_volumes_Å3": {"La": 25.6, "Rh": 20.3, "Bi": 29.6}}, "ground_state": {"method": "r²SCAN+rVV10", "program": "our DFT code", "energy_above_hull_meV_per_atom": 34, "magnetic_order": "none"}, "notes_on_the_results": {"notes": ["The remaining notes are on the crystal's structure and ground state.", "Spin–orbit coupling takes the ground state's density of states at the Fermi level from 0.56 to 0.73 per eV per atom. So large a change may come from a sharp peak, and is then unreliable."]}, "run_times": {"this_property": ["Our DFT code, r²SCAN+rVV10 single point with Bader charges (17 atoms, 6×6×6 k-mesh): 21 s on 16 vCPUs (AMD EPYC)."]}}